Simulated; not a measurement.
{"formula": "Rb2MnSc2Te6", "space_group": "C2/m", "property": "band gap", "method": {"name": "HSE06, without phonons or spin–orbit coupling", "program": "dft", "known_error": "In our tests HSE06 and r²SCAN disagreed on which magnets are half-metals, as on Co₂MnSi and Co₂FeSi, and we have no test of one spin's gap against measurement."}, "notes": ["HSE06 exaggerates a metal's splitting of the spins, and can make a half-metal of one that really has no such gap, or no moments.", "The calculation keeps the crystal's symmetry, so it could miss a gap that needs orbitals or charges to order, or atoms to pair.", "The remaining notes are on the crystal's structure and ground state.", "r²SCAN+rVV10 can give a metal moments that are too large, or that the real one lacks, and can choose the wrong order."], "caution": "The crystal's structure or ground state is in some doubt; see the notes after the results.", "values": {"band_gap_eV": 0.0, "gap_of_one_spin_eV": 1.52}, "structure": {"cell": {"a": 7.131, "b": 12.337, "c": 8.989, "beta": 106.35}, "sites": [["Rb", "4g", 0, 0.1718, 0], ["Mn", "2c", 0, 0, 0.5], ["Sc", "4h", 0, 0.331, 0.5], ["Te", "4i", 0.2539, 0, 0.3154], ["Te", "8j", 0.2275, 0.1564, 0.6875]], "relaxed_in": "r²SCAN+rVV10", "starting_structure": "a calculated one from the Alexandria database"}, "ground_state": {"method": "r²SCAN+rVV10", "program": "dft", "energy_above_hull_meV_per_atom": 63, "band_gap_eV": 0.0, "band_gap_with_spin_orbit_eV": 0.0, "magnetic_order": "ferromagnetic", "kind_of_order_is_decided_in_this_method": false}, "notes_on_the_results": {"notes": ["The valence and conduction bands overlap, by at least 0.21 eV.", "It is a half-metal in HSE06: the minority spin has a gap of 1.52 eV, with the Fermi level about 0.2 eV above the gap's lower edge.", "In r²SCAN+rVV10 it isn't a half-metal.", "The remaining notes are on the crystal's structure and ground state.", "The magnetic order is undecided, since the lowest states are too close to rank with confidence.", "The ground state's bands, in r²SCAN+rVV10, touch or overlap only slightly, and that functional can close a real gap.", "Spin–orbit coupling takes the ground state's density of states at the Fermi level from 0.20 to 0.28 per eV per atom."]}, "run_times": {"this_property": ["HSE06 single point with band energies (11 atoms, 45 k-points, bands at 8 k-points, spin-polarised): 95 s on 16 vCPUs (Intel Xeon).", "HSE06 single point with band energies (11 atoms, 45 k-points, bands at 8 k-points, spin-polarised): 57 s on 32 vCPUs (Intel Xeon).", "PBEsol+U single point, 2 runs (11 atoms, 8 k-points, spin-polarised): 5 to 18 s each on 4 vCPUs (Intel Xeon).", "PBEsol+U search for the lowest filling of the orbitals (11 atoms, 8 k-points, spin-polarised, light settings): 7 s on 4 vCPUs (Intel Xeon).", "Together these used 58 vCPU-minutes."]}}